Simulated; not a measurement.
{"property": "XPS core-level shifts at a defect", "host": "bulk hexagonal BN", "formula": "BN", "space_group": "P6_3/mmc", "defect": "Si on a site of B next to a vacancy of N", "symbol": "Si_B–v_N(-2)", "charge": -2, "series": ["Core-level shifts of Si in bulk hexagonal BN", "Core-level shifts of the host's atoms around a guest on a site of B next to a vacancy of N in bulk hexagonal BN"], "method": "Every value is calculated by DFT, and not measured, in the plane-wave PAW program VASP 6.6.1. The cell has 168 sites, on the measured lattice (Wyckoff, Crystal Structures, volume 1, 1963), with one mean-value k-point, a cutoff of 410 eV and the PAW files B_GW, N and Si_GW. The start is the lowest state of this charge in an earlier search of many sites, shapes and spins, in r²SCAN and HSE06. Its relaxation is in the meta-GGA r²SCAN, as a closed shell. That state's bonds, charges and core levels are used to choose at most three atoms, within 5.5 Å of the defect. On that structure, r²SCAN, the screened hybrid HSE06 and the GGA PBEsol give each one's binding energy as the difference of two total energies (ΔSCF), without and with a whole core hole. Its electron leaves the cell, the valence electrons relax, and the atoms and the other core electrons are held. The hole has no spin, and there is no spin–orbit coupling. Such an energy holds a constant of the PAW file, so only its shift is given, from a reference in the same supercell. Our own code aligns each cell with the perfect one by its far atoms' core levels, and takes out the potential of a charged defect's images, as Kumagai and Oba's point charges (Phys. Rev. B 89, 195205) in the crystal's calculated static permittivity. Bader charges are from critic2, with the smooth valence density summed in the whole density's basins, so they can differ from all-electron ones. The warm-ups start from neutral atoms' density, which in a charged cell draws a harmless warning from VASP's mixer (BRMIX).", "definitions": "A positive shift is to a higher binding energy. It's that between two peaks of one sample, with one Fermi level, in the limit of few defects. A defect that moves the Fermi level also moves all the peaks together, which isn't counted. A charged defect's own potential is counted, with no screening by free carriers or by a nearby defect of the other sign. The initial-state part is from the Kohn–Sham core level in the ground state, and the screening part is the rest, which is negative where the electrons screen the hole better than at the reference. The final state is the one that an SCF with a closed shell reached, and there are no satellites, widths or intensities. Few atoms lie beside a dilute defect, so a shift doesn't show that its peak could be seen. A small v is a vacancy.", "lab_check": "This method missed its lab check, whose mark was a mean miss of 25%. On 36 shifts of a host's atom with one or two known bonds changed, r²SCAN's mean miss was 0.63 eV, or 56% of the measured shifts' mean size (59% in HSE06 and 52% in PBEsol). Of the 34 that were measured at 0.3 eV or more, it gave 33 the right sign and 1 almost no shift, but it gave the smaller shift of Si–H in silicon the wrong sign. All are lines of O, C, Si, Ge or As, so no metal's line was checked, and none was measured at a lone defect in a bulk crystal. They are of the same bond at a surface, at an interface or in a film, where its strain, screening and charge differ. Our shift was too large in 13 of the 14 where our defect was charged (mostly O–H), and too small in 15 of the 22 where it was neutral. On 6 shifts between two forms of a guest, mostly in heavily doped or implanted samples, r²SCAN's mean miss was 2.55 eV (89%), with every sign right. Most of that miss is from two shifts in SiO₂ between forms of opposite charge, which it made about 2.5 times too large.", "known_error": "In our tests in r²SCAN, a cell about twice as large moved 35 shifts at 16 charged defects by a mean 0.02 eV (1.5% of their mean size) and at most 0.08, and 12 shifts at 6 neutral ones by a mean 0.04 eV (6%) and at most 0.15, at a deep defect in silicon. A cutoff of 600 eV with harder PAW files for the light elements moved 20 shifts by a mean 0.01 eV (0.7%). Like atoms' core levels in the perfect cells differ by up to 0.04 eV, and mostly by under 0.01, so a shift of under 0.1 eV means little. Searching 61 defects again, with three times the random moves, found a lower state at 7 of their 183 stable charges (4%).", "notes": ["In our tests on a few gas molecules, the frozen core of this PAW file for Si made Si 2p shifts about 10% larger than all-electron ΔSCF's in PySCF with bonds to F or Cl, and about 20% with bonds to O.", "In our test on one pair of gas molecules, the frozen core of this PAW file for B made the B 1s shift 7% larger than all-electron ΔSCF's in PySCF."], "lines": [{"line": "Si 2p", "atom": "Si1", "which": "the defect's own Si", "neighbours_in_r²SCAN": "2 N at 1.93 to 1.96 Å and 3 B at 1.94 to 2.29 Å", "Bader_charge_in_r²SCAN_e": 2.11, "against": "the line of Si_B(+1) in the same crystal", "shift_eV": {"r²SCAN": -6.37, "HSE06": -6.39, "PBEsol": -6.03}, "agreement_between_methods": "The three methods agree on the sign. They span 0.36 eV, or 6% of their mean size.", "parts_in_r²SCAN_eV": {"initial_state": -5.73, "screening": -0.64}, "alignment_and_images_included_in_r²SCAN_eV": -2.15, "reference_sites_in_r²SCAN": [{"neighbours": "4 N at 1.66 to 1.96 Å", "Bader_charge_e": 3.06}]}, {"line": "B 1s", "atom": "B3", "which": "the B whose bonds the defect changes most, or one of several such, which is on or near a site of its own, 1.9 Å from the nearest part of the defect", "neighbours_in_r²SCAN": "2 N at 1.43 to 1.48 Å and 1 Si at 1.94 Å", "Bader_charge_in_r²SCAN_e": 0.8, "against": "the line of B in the perfect crystal", "shift_eV": {"r²SCAN": -4.14, "HSE06": -4.1, "PBEsol": -3.9}, "agreement_between_methods": "The three methods agree on the sign. They span 0.24 eV, or 6% of their mean size.", "parts_in_r²SCAN_eV": {"initial_state": -3.27, "screening": -0.87}, "alignment_and_images_included_in_r²SCAN_eV": -1.32, "reference_sites_in_r²SCAN": [{"neighbours": "3 N at 1.45 Å", "Bader_charge_e": 2.22}]}, {"line": "N 1s", "atom": "N5", "which": "the N whose bonds the defect changes most, or one of several such, which is on or near a site of its own, 2.0 Å from the nearest part of the defect", "neighbours_in_r²SCAN": "2 B at 1.42 Å and 1 Si at 1.96 Å", "Bader_charge_in_r²SCAN_e": -2.2, "against": "the line of N in the perfect crystal", "shift_eV": {"r²SCAN": -3.1, "HSE06": -3.14, "PBEsol": -3.0}, "agreement_between_methods": "The three methods agree on the sign. They span 0.14 eV, or 5% of their mean size.", "parts_in_r²SCAN_eV": {"initial_state": -2.7, "screening": -0.4}, "alignment_and_images_included_in_r²SCAN_eV": -1.33, "reference_sites_in_r²SCAN": [{"neighbours": "3 B at 1.45 Å", "Bader_charge_e": -2.22}]}], "structure_in_r²SCAN": {"shape": "One Si lies about midway between a 3-fold site of N and a 3-fold site of B, both empty, with 2 N at 1.93 to 1.96 Å and 3 B at 1.94 to 2.29 Å.", "largest_force_eV_per_Å": 0.03, "triplet_above_the_closed_shell_at_this_structure_and_k_point_eV": 2.13, "nearest_and_most_shifted_atoms": {"columns": "atom, x, y and z (Å from the defect's middle), Bader charge (e), and initial-state shift (eV; B 1s, N 1s and Si 2p) from its own site in the perfect crystal, or for one of the defect's own atoms from its reference", "rows": ["Si1 0.000 0.000 0.000 +2.11 -5.73", "N2 0.546 1.824 0.308 -2.21 -2.60", "B3 -0.447 -1.842 0.420 +0.80 -3.27", "B4 -1.833 0.532 0.404 +0.80 -3.31", "N5 1.878 -0.453 0.302 -2.20 -2.70", "B6 -0.455 -0.281 -2.230 +1.70 -2.19", "B7 -0.636 2.600 0.445 +2.21 -2.22", "B8 1.954 -1.858 0.450 +2.21 -2.26", "N9 0.736 -2.637 0.560 -2.24 -2.21", "N10 -1.928 1.951 0.547 -2.24 -2.20", "N11 0.781 0.431 -2.778 -2.21 -2.15", "B12 1.815 2.478 0.356 +2.20 -1.75", "N13 -1.781 -2.490 0.453 -2.22 -1.54", "N14 -3.070 -0.282 0.447 -2.22 -1.57", "B15 3.081 0.305 0.351 +2.20 -1.81", "N16 -1.756 0.426 -2.644 -2.21 -2.10"]}, "references": {"Si_B(+1)": "One Si lies 0.85 Å from a 3-fold site of B, with 4 N at 1.66 to 1.96 Å."}, "primitive_cell_Å": ["2.5040 0.0000 0.0000", "-1.2520 2.1685 0.0000", "0.0000 0.0000 6.6610"], "supercell_matrix": [[-2, 3, -1], [-2, 3, 1], [5, 3, -1]], "nearest_image_Å": 12.8}, "run_times": ["r²SCAN relaxation in VASP, with core levels and a triplet's single point, 2 runs (167 to 168 atoms): 327 to 462 s each on 16 vCPUs (AMD EPYC).", "r²SCAN relaxation of the perfect cell in VASP, with core levels (168 atoms): 107 s on 16 vCPUs (AMD EPYC).", "r²SCAN single point in VASP, and its Bader charges in critic2, 3 runs (167 to 168 atoms): 157 to 213 s each on 16 vCPUs (AMD EPYC, Intel Xeon).", "r²SCAN single points without a core hole and with each, in VASP, from a semilocal warm-up, 4 runs (167 to 168 atoms): 156 to 498 s each on 16 vCPUs (AMD EPYC, Intel Xeon).", "HSE06 single point without a core hole, in VASP, from a semilocal warm-up, 3 runs (167 to 168 atoms): 366 to 569 s each on 16 vCPUs (AMD EPYC, Intel Xeon).", "HSE06 single point with a core hole, in VASP, from a semilocal warm-up, 6 runs (167 to 168 atoms): 297 to 671 s each on 16 vCPUs (AMD EPYC, Intel Xeon).", "PBEsol single points without a core hole and with each, in VASP, from a semilocal warm-up, 4 runs (167 to 168 atoms): 129 to 162 s each on 16 vCPUs (AMD EPYC, Intel Xeon).", "PBEsol single point without a core hole, in VASP, from a semilocal warm-up (168 atoms): 57 s on 16 vCPUs (AMD EPYC)."]}